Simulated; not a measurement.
{"formula": "GeSiS4", "space_group": "I-4", "property": "point defect", "of": {"defect": "interstitial Ge"}, "method": {"name": "HSE06 supercell at one k-point, with the atoms held where r²SCAN left them after a search in PBEsol, and corrected for its size", "program": "VASP 6.6.1, with our DFT code for the band gap and the permittivities, and pydefect 0.10.1 for the correction", "known_error": "This sort of defect wasn't checked systematically, but donors' levels deeper than 0.1 eV were 0.3 eV from measured ones on average, and anion vacancies' 0.5 eV."}, "notes": ["Charges from +4 to −2 were calculated, in a supercell of 48 atoms whose images lie 11.2 Å apart. There, at one mean-value k-point, away from Γ, VASP relaxed 26 defect structures with PBEsol, and then, with r²SCAN, the best at each charge that the defect held. A relaxation stops, often at its first step in the second functional, once it is predicted to gain under 4 meV more in the first or 8 meV in the second, and that gain is counted. One that runs out of steps may have up to 50 meV left. The size correction (after Kumagai and Oba) uses a static permittivity of 7.2 to 8.6 by axis.", "Only its likeliest places were calculated, so a lower one may have been missed. Only the nearest neighbours are listed, so longer bonds may be left out.", "The remaining notes are on the crystal's structure and ground state.", "The gap in r²SCAN is typically 20 to 30% too narrow, by our tests."], "caution": "Some of these results are doubtful; see the notes after them.", "structure": {"cell": {"a": 5.616, "c": 8.853}, "sites": [["Ge", "2a", 0, 0, 0], ["Si", "2c", 0, 0.5, 0.25], ["S", "8g", 0.223, 0.2591, 0.1288]], "relaxed_in": "r²SCAN", "starting_structure": "a calculated one from the Alexandria database"}, "values": {"host_band_gap_eV": 3.58, "stable_charges": [2, 0, -2], "transition_levels": [{"charges": "+2/0", "above_valence_band_eV": 1.99, "below_conduction_band_eV": 1.59}, {"charges": "0/-2", "above_valence_band_eV": 2.81, "below_conduction_band_eV": 0.76}]}, "ground_state": {"method": "r²SCAN", "program": "our DFT code", "energy_above_hull_meV_per_atom": 9, "magnetic_order": "none"}, "notes_on_the_results": {"notes": ["VASP then ran HSE06 on seven of the defect's structures and on the perfect cell, with the atoms held. Those are the states that were stable in r²SCAN or might become so, and the hybrid hasn't tested any other charge. The valence-band top is the perfect cell's highest level, moved by r²SCAN's step from its k-point to the true top, and the gap of 3.6 eV is HSE06's by our DFT code.", "As the Fermi level rises through the gap, the defect's charge goes from +2 to 0, then −2. (+2/0) lies 1.99 eV above the valence-band top and 1.59 eV below the conduction-band bottom. It takes more than one electron at once (negative U), and there the charge +1 lies 0.44 eV higher. (0/−2) lies 2.81 eV above the valence-band top and 0.76 eV below the conduction-band bottom. It takes more than one electron at once (negative U), and there the charge −1 lies 0.11 eV higher.", "Counting from the valence-band top, the study from r²SCAN's energies, in the same gap, has (+2/0) at 1.95 eV; (0/−2) at 2.79 eV.", "At a charge of +2, it has 6 S at 2.57 to 2.97 Å. At a charge of 0, it has 2 S at 2.34 to 2.78 Å and 1 Ge at 2.53 Å, and one S atom has moved 1.0 Å away from it. At a charge of −2, it has 2 S at 2.39 Å and 1 Ge at 2.48 Å, and one S atom has moved 1.1 Å off its site.", "HSE06 often makes so wide a gap too narrow, by a few tenths of an eV or, in the widest, by over 2 eV, so levels may lie further from one edge or both than is given, and one just inside the true gap may be missed."]}, "run_times": {"this_property": ["Our DFT code, r²SCAN single point (6 atoms, 4×4×4 k-mesh): 13 s on 4 vCPUs (AMD EPYC 7571).", "Our DFT code, HSE06 single point with band energies (6 atoms, 4×4×4 k-mesh, bands at 2 k-points): 17 s on 16 vCPUs (AMD EPYC).", "Our DFT code, r²SCAN single point with band energies (6 atoms, 5×5×5 k-mesh, bands at 4 k-points): 7 s on 4 vCPUs (AMD EPYC).", "Our DFT code, r²SCAN DFPT Γ-point phonons, permittivity and Born charges with their ground state (6 atoms, 4×4×4 k-mesh, further k-points of its own for the field's response): 29 s on 4 vCPUs (Intel Xeon Platinum 8488C).", "pydefect, finite-size charge corrections, 33 runs: 1 to 3 s each on 4 vCPUs, summing to 64 s.", "Its runs, timed or not, include those on the perfect crystal, and the semilocal search for the defect's structures."]}}